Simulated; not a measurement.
{"subject": "Diffusion of one Co adatom on Cu(100) with Ta in a quarter of its top layer", "series": ["Adatoms on Cu(100) with Ta in a quarter of its top layer, in which the adatom changes", "Co adatoms on Cu(100), with a solute in a quarter of its top layer, in which the solute changes"], "substrate": "The cell has Cu₇₆Ta₄ and one adatom, in 10.07 × 10.07 Å at 90°, and is 22.6 Å high. It was cut from the fcc crystal (a = 3.561 Å in r²SCAN+rVV10), with close-packed rows along x, and its lowest 32 atoms are held. The added element's arrangement is a chosen model, p(2×2), and wasn't compared with others, such as mixed, clustered or misfitted ones. The clean slab was relaxed in each semilocal method, also from one random shake, which found nothing lower by over 0.02 eV. The lowest site's slab was also relaxed without its adatom. It ended under that clean slab, by 0.50 eV in r²SCAN+rVV10 (with atoms moved by up to 1.3 Å), 0.59 eV in PBEsol (with atoms moved by up to 1.3 Å) and 0.65 eV in RPBE (with atoms moved by up to 1.4 Å). So there adsorption energies count from that reconstructed layer, which this cell's size may select, and whose arrangement the site may or may not share. The clean surface's other values, the changes from it and the names of places are of the first structure. No other reconstruction was tried, whatever the real face does.", "method": {"r²SCAN+rVV10": "Plane-wave PAW in the DFT code, with a cutoff of 510 eV (the middle of a smooth one), 3 × 3 k-points centred on Γ, Gaussian smearing of 0.15 eV extrapolated to zero, and a dipole correction. Spin is collinear, with a free moment. Each site and saddle is converged to 0.03 eV/Å on DFT's own forces, and each saddle's DFT curvature along its path is negative or nearly zero, unless a doubt says otherwise. Forces had an SCF tolerance of 1e-6 eV an atom, which is looser than the default. Each energy had the default, and the program's search for lower electronic states.", "PBEsol": "Converged in the same way at its own lattice constant (+0.1%), with a cutoff of 420 eV. r²SCAN+rVV10's points didn't give its barriers, so it had a search of its own, from those paths.", "RPBE": "Converged in the same way at its own lattice constant (+3.2%), with a cutoff of 420 eV. Its points began at r²SCAN+rVV10's, and it had no search of its own for other sites or paths.", "search": "The learned potential PET-OMat-S v1.0.0, corrected to this case's 113 r²SCAN+rVV10 points, proposed the structures. From 9 unlike places it found 5 sites and traced 25 paths between sites, and 29 exchanges with one surface atom, of which DFT followed the lowest if it came within about 0.6 eV of the hops. Every energy here is DFT's, but which sites a saddle joins, and the stability of each point in other directions, rest on that corrected potential.", "left_out": "The energies have no zero-point or thermal part, and no spin–orbit coupling. The cell is neutral, and the surface has no defects but those named."}, "known_errors": ["No measurement on a strained, capped, alloyed or partly covered metal was compared. Against 87 measured barriers on flat faces, mostly of metals, r²SCAN+rVV10's median error is 26% (0.08 eV), more often too high than too low, which misses our mark of 20%. Between cases that share an adatom or a substrate and differ by over 0.1 eV, it has the right order in 169 of 186 pairs, with a mean error of 47% of the mean difference. The measurements have errors too, and those of different laboratories sometimes differ severalfold. On the 67 that all three have, the median errors are 25% in r²SCAN+rVV10, 26% in PBEsol and 19% in RPBE.", "Against 26 measured adsorption energies of metal atoms, nearly all on metals, r²SCAN+rVV10's median error is 26% (0.53 eV; always guessing the measured median gives 15%), and it binds too strongly in 21. That misses our mark of 10%.", "A harder search from other starts, begun on another potential, was made for 24 random cases of this sort. It changed none of 31 barriers by over 0.03 eV, and 2 more had a value in only one of the searches. Rearranged structures are only met by chance, and it met one over 0.1 eV below the usual search's lowest in 1 of those cases. In one its lowest site was 1.6 eV (20%) higher.", "In 15 random cases on flat metals, two more layers with a finer k-mesh and more vacuum changed barriers by a mean of 0.01 eV (2% of their mean size) and at most 0.03 eV, and adsorption energies by a mean of 0.04 eV (1% or less of their mean size) and at most 0.14 eV. In 1 case the larger cell gave no barrier. In one more the two cells' lowest sites were unlike structures, 2.8 eV apart.", "In 11 random cases on flat metals, a wider cell changed barriers by a mean of 0.01 eV (3% of their mean size) and at most 0.07 eV, and adsorption energies by a mean of 0.04 eV (1% of their mean size) and at most 0.11 eV. In one more the two cells' lowest sites were unlike structures, 1.1 eV apart."], "meanings": "An adsorption energy is from the clean slab and the free atom, and is negative where the atom binds. A barrier for hopping is the highest saddle on the lowest route that was found from the adatom's lowest site to a copy of it, less that site's energy. A structure counts as rearranged, and not as a site, if an atom of the slab has left its place, or if the adatom lies over 2 Å below where it would touch the slab from above (by covalent radii). In an exchange the adatom takes a surface atom's place, and that atom becomes the adatom. Its barrier also counts from the lowest site.", "doubts": ["Some of these results are doubtful; see the notes after them."], "energies_eV": {"barrier for exchange with a surface atom": {"r²SCAN+rVV10": 0.324, "PBEsol": 0.301, "RPBE": 0.259}, "adsorption energy": {"r²SCAN+rVV10": -4.208, "PBEsol": -5.072, "RPBE": -3.816}, "adsorption energy in the rearranged structure": {"r²SCAN+rVV10": -4.672}}, "not_found": ["The barrier for hopping in the easiest direction isn't given in r²SCAN+rVV10 and RPBE, as r²SCAN+rVV10's lowest route slides a whole endless row of the surface, which only so small a cell allows. That route's top lies 0.62 and 0.55 eV above the site.", "The barrier for hopping in the easiest direction isn't given in PBEsol, as PBEsol's lowest route slides a whole endless row of the surface, which only so small a cell allows. That route's top lies 0.75 eV above the site."], "agreement_between_methods": ["The adsorption energy spans 1.256 eV among these 3 methods, or 29% of their mean size.", "They agree on the sign of each energy that more than one of them gives."], "routes_in_r²SCAN+rVV10": {"barrier for exchange with a surface atom": "On the corrected potential the Cu atom that is pushed out ends 3.6 Å from where the adatom was."}, "sites_and_saddles_in_r²SCAN+rVV10": {"lowest site": {"nearest_neighbours_A": "1 Cu at 2.35, 1 Ta at 2.35, 1 Cu at 2.39, 1 Cu at 2.40", "height_over_the_clean_slab's_outermost_atom_A": 1.2, "most_displaced_atom_of_the_slab": "Cu, by 1.31 Å, with its neighbours 1 Cu at 2.48, 2 Cu at 2.50, 1 Cu at 2.51, 1 Cu at 2.68, 1 Ta at 2.70, 1 Cu at 2.70, 1 Ta at 2.73 Å", "adatom's_Bader_charge_e": -0.1, "adatom's_Hirshfeld_moment_muB": 1.8, "cell's_moment_muB": 1.33, "atoms_around_the_adatom_A": "Co 0.00 0.00 0.00; Cu -1.09 1.53 -1.41; Ta 1.48 1.38 -1.19; Cu 1.41 -1.35 -1.37; Cu -1.19 -1.60 -1.34; Cu 0.16 -0.04 -3.09; Cu -2.31 -0.05 -3.12; Cu 0.22 3.75 -1.09; Ta -3.57 1.35 -1.24; Cu 0.21 2.47 -3.26; Cu 0.18 -2.61 -3.17; Cu 2.69 -0.04 -3.14; Cu -3.65 -1.31 -1.45"}, "saddle of the hop, whose barrier isn't given": {"energy_over_the_lowest_site_eV": 0.621, "nearest_neighbours_A": "1 Ta at 2.26, 1 Cu at 2.29", "height_over_the_clean_slab's_outermost_atom_A": 1.67, "most_displaced_atom_of_the_slab": "Cu, by 1.32 Å, with its neighbours 1 Cu at 2.51, 2 Cu at 2.53, 1 Cu at 2.54, 1 Ta at 2.77, 1 Ta at 2.86, 1 Cu at 2.87 Å", "adatom's_Bader_charge_e": -0.09, "adatom's_Hirshfeld_moment_muB": 1.81, "cell's_moment_muB": 1.49, "adatom's_rough_share_of_the_motion_along_the_path": 0.92, "atoms_around_the_adatom_A": "Co 0.00 0.00 0.00; Ta 1.52 0.00 -1.68; Cu -1.08 0.00 -2.02; Cu 0.28 2.47 -1.46; Cu 0.28 -2.47 -1.46; Cu -2.26 -2.52 -1.54; Cu -2.26 2.52 -1.54; Cu 0.25 -1.27 -3.69; Cu 0.25 1.27 -3.69; Ta -3.54 0.00 -1.73; Cu 2.79 2.53 -1.56; Cu 2.79 -2.53 -1.56"}, "saddle of the exchange": {"energy_over_the_lowest_site_eV": 0.324, "nearest_neighbours_A": "1 Cu at 2.25, 1 Cu at 2.26, 1 Ta at 2.45, 1 Cu at 2.48, 1 Cu at 2.53", "height_over_the_clean_slab's_outermost_atom_A": 0.39, "most_displaced_atom_of_the_slab": "Cu, by 1.48 Å, with its neighbours 2 Cu at 2.35, 1 Cu at 2.36, 1 Cu at 2.51, 1 Cu at 2.52, 1 Ta at 2.61, 1 Ta at 2.62 Å", "adatom's_Bader_charge_e": -0.06, "adatom's_Hirshfeld_moment_muB": 1.79, "cell's_moment_muB": 1.34, "adatom's_rough_share_of_the_motion_along_the_path": 0.59, "atoms_around_the_adatom_A": "Co 0.00 0.00 0.00; Cu 2.11 -0.53 -0.59; Cu -2.22 -0.41 -0.18; Ta 1.41 1.97 -0.39; Cu -1.22 2.09 -0.57; Cu 0.09 0.85 -2.38; Cu 0.15 -1.60 -2.30; Cu -1.14 -2.73 -0.58; Ta 1.45 -2.97 -0.40; Cu -2.45 0.83 -2.38; Cu 2.61 0.84 -2.49; Cu -2.45 -1.65 -2.37; Cu 3.85 1.03 -0.32; Cu 2.64 -1.76 -2.52; Cu 0.10 3.37 -2.30"}, "end of the exchange": {"nearest_neighbours_A": "1 Cu at 2.42, 1 Cu at 2.50, 1 Cu at 2.51, 2 Cu at 2.54, 1 Ta at 2.55, 1 Cu at 2.55, 1 Cu at 2.63, 1 Ta at 2.72", "height_over_the_clean_slab's_outermost_atom_A": -0.16, "most_displaced_atom_of_the_slab": "Cu, by 2.53 Å, with its neighbours 1 Cu at 2.36, 1 Cu at 2.40, 1 Co at 2.42, 1 Ta at 2.53 Å", "place": "in the place of the atom that it pushed out", "adatom's_Bader_charge_e": -0.15, "adatom's_Hirshfeld_moment_muB": 1.78, "cell's_moment_muB": 1.73, "atoms_around_the_adatom_A": "Co 0.00 0.00 0.00; Cu 1.50 -1.24 1.45; Cu -2.50 -0.02 0.00; Cu 1.25 -1.30 -1.75; Cu 1.24 1.26 -1.82; Cu -1.29 1.24 -1.80; Ta -0.07 2.55 0.12; Cu -1.28 -1.31 -1.78; Cu 2.62 0.27 0.01; Ta -0.09 -2.71 0.14; Cu -0.03 -0.03 -3.60; Cu 2.44 2.76 -0.11; Cu -2.60 2.66 -0.09; Cu -2.60 -2.70 -0.09; Cu 2.45 -2.86 -0.05"}, "other site 1": {"energy_over_the_lowest_site_eV": 0.0, "nearest_neighbours_A": "1 Cu at 2.35, 1 Ta at 2.35, 1 Cu at 2.39, 1 Cu at 2.40", "height_over_the_clean_slab's_outermost_atom_A": 1.2, "most_displaced_atom_of_the_slab": "Cu, by 1.38 Å, with its neighbours 1 Cu at 2.48, 1 Cu at 2.50, 1 Cu at 2.53, 1 Cu at 2.54, 1 Cu at 2.64, 2 Ta at 2.69, 1 Cu at 2.73 Å", "adatom's_Bader_charge_e": -0.1, "adatom's_Hirshfeld_moment_muB": 1.8, "cell's_moment_muB": 1.33, "atoms_around_the_adatom_A": "Co 0.00 0.00 0.00; Cu 1.53 -1.09 -1.41; Ta 1.38 1.48 -1.19; Cu -1.36 1.41 -1.37; Cu -1.61 -1.18 -1.33; Cu -0.05 0.16 -3.09; Cu -0.06 -2.31 -3.12; Cu 3.75 0.22 -1.09; Ta 1.34 -3.57 -1.24; Cu 2.47 0.21 -3.26; Cu -2.62 0.18 -3.17; Cu -0.04 2.69 -3.13; Cu -1.32 -3.64 -1.44"}, "rearranged structure": {"energy_over_the_lowest_site_eV": -0.464, "nearest_neighbours_A": "1 Ta at 2.39, 1 Ta at 2.41, 1 Cu at 2.44, 1 Cu at 2.46, 1 Cu at 2.50", "height_over_the_clean_slab's_outermost_atom_A": -0.28, "most_displaced_atom_of_the_slab": "Cu, by 2.23 Å, with its neighbours 1 Cu at 2.37, 1 Cu at 2.43, 1 Cu at 2.48, 1 Co at 2.50, 1 Cu at 2.52, 1 Cu at 2.62, 1 Cu at 2.63, 1 Cu at 2.75, 1 Cu at 3.07, 1 Ta at 3.24 Å", "adatom's_Bader_charge_e": -0.32, "adatom's_Hirshfeld_moment_muB": 1.28, "cell's_moment_muB": 1.09, "atoms_around_the_adatom_A": "Co 0.00 0.00 0.00; Ta 0.14 2.38 0.23; Ta 0.10 -2.39 0.23; Cu -1.03 -1.26 -1.83; Cu -1.04 1.28 -1.82; Cu 2.49 0.16 0.15; Cu 1.50 -1.22 -1.70; Cu -2.25 -1.25 0.39; Cu -2.25 1.25 0.40; Cu 1.48 1.30 -1.75; Cu 0.28 0.02 -3.55; Cu 2.76 -2.46 0.10; Cu 2.79 2.61 0.05; Cu -3.50 -1.25 -1.79; Cu -3.51 1.28 -1.78"}}, "in_the_other_searches": {"PBEsol": {"lowest site": {"nearest_neighbours_A": "1 Ta at 2.19", "size_of_the_adatom's_moment_muB": 0.87}, "saddle of the easiest hop": {"nearest_neighbours_A": "1 Ta at 2.14", "size_of_the_adatom's_moment_muB": 0.87}}}, "clean_surface": {"work_function_eV": {"r²SCAN+rVV10": 4.32, "PBEsol": 4.33, "RPBE": 4.11}, "top_layer's_d_band_centre_from_the_Fermi_level_eV": {"r²SCAN+rVV10": {"Cu": -2.8, "Ta": 0.01}}}, "free_atom": {"moment_muB": {"r²SCAN+rVV10": 3.0, "PBEsol": 3.0, "RPBE": 3.0}}, "notes_on_the_results": {"doubts": ["PBEsol converged on a lower minimum than the one given, which the search's last paths don't include, so it may have missed a lower site.", "The search met a structure in which the atom has gone beneath the surface, or displaced or reacted with its atoms, and which is 0.46 eV lower in r²SCAN+rVV10 and 0.82 eV lower in PBEsol. So any barriers are those of a metastable adatom, and the barrier to that structure, which wasn't calculated, may be lower.", "In r²SCAN+rVV10 and PBEsol a path between sites that is lower than the hop leads down into a rearranged structure, on the corrected potential. It wasn't counted as a hop, so the atom may well sink or react before it hops, and no rates are given.", "At the end of the exchange an atom far from the adatom has moved by 1.2 Å, so its energy probably depends on the cell's size.", "At the rearranged structure an atom far from the adatom has moved by 1.3 Å, so its energy probably depends on the cell's size."]}, "run_times": ["r²SCAN+rVV10 relaxation of a bulk metal in the DFT code (1 atoms): 8 s on 8 vCPUs (AMD EPYC).", "r²SCAN+rVV10 relaxation of a clean slab (80 atoms): 765 s on 16 vCPUs (AMD EPYC).", "search for sites and paths on the learned potential PET-OMat-S v1.0.0 (81 atoms): 2,071 s on 8 vCPUs (AMD EPYC).", "r²SCAN+rVV10 single points that steer the search in the DFT code, 25 runs (81 atoms): 14 to 45 s each on one H100.", "search for sites and paths on the learned potential PET-OMat-S v1.0.0, corrected to the DFT points so far, 41 runs (81 atoms): 371 to 3,775 s each on 16 vCPUs (AMD EPYC, Intel Xeon).", "r²SCAN+rVV10 points that settle a minimum, and its search for lower states, in the DFT code, 6 runs (81 atoms): 51 to 89 s each on one H100.", "r²SCAN+rVV10 points that settle a saddle, and its search for lower states, in the DFT code, 12 runs (81 atoms): 57 to 120 s each on one H100.", "r²SCAN+rVV10 single point of a clean slab, with the search for lower states, in the DFT code, 2 runs (80 atoms): 42 to 54 s each on one H100.", "r²SCAN+rVV10 states of a free atom in the DFT code (1 atoms): 152 s on 8 vCPUs (AMD EPYC).", "PBEsol relaxation of a bulk metal in the DFT code (1 atoms): 7 s on 8 vCPUs (AMD EPYC).", "PBEsol relaxation of a clean slab, 2 runs (80 atoms): 25 to 450 s each on 16 vCPUs (AMD EPYC, Intel Xeon).", "PBEsol single point of a clean slab, with the search for lower states, in the DFT code (80 atoms): 1,027 s on 16 vCPUs (Intel Xeon).", "PBEsol states of a free atom in the DFT code (1 atoms): 26 s on 8 vCPUs (AMD EPYC).", "PBEsol points that settle a saddle, and its search for lower states, in the DFT code, 32 runs (81 atoms): 32 to 144 s each on one H100.", "PBEsol points that settle a minimum, and its search for lower states, in the DFT code, 11 runs (81 atoms): 31 to 50 s each on one H100.", "PBEsol single points that steer the search in the DFT code, 42 runs (81 atoms): 14 to 29 s each on one H100.", "RPBE relaxation of a bulk metal in the DFT code (1 atoms): 6 s on 8 vCPUs (AMD EPYC).", "RPBE relaxation of a clean slab, 2 runs (80 atoms): 32 to 653 s each on 16 vCPUs (Intel Xeon).", "RPBE single point of a clean slab, with the search for lower states, in the DFT code (80 atoms): 450 s on 16 vCPUs (Intel Xeon).", "RPBE states of a free atom in the DFT code (1 atoms): 30 s on 8 vCPUs (AMD EPYC).", "RPBE points that settle a saddle, and its search for lower states, in the DFT code, 12 runs (81 atoms): 30 to 79 s each on one H100.", "RPBE points that settle a minimum, and its search for lower states, in the DFT code, 8 runs (81 atoms): 35 to 73 s each on one H100.", "RPBE single points that steer the search in the DFT code, 22 runs (81 atoms): 13 to 25 s each on one H100.", "r²SCAN+rVV10 relaxation of a clean slab (80 atoms): 15 s on one H100.", "PBEsol relaxation of a clean slab (80 atoms): 13 s on one H100.", "PBEsol single point of a clean slab, with the search for lower states, in the DFT code (80 atoms): 27 s on one H100.", "RPBE relaxation of a clean slab (80 atoms): 16 s on one H100.", "RPBE single point of a clean slab, with the search for lower states, in the DFT code (80 atoms): 24 s on one H100."]}